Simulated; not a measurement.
{"formula": "Y2Co2GeSiC", "space_group": "Cm", "property": "Bader charges", "method": {"name": "r²SCAN, with Bader's analysis of the density", "program": "our DFT code", "known_error": "In our tests on over 100 crystals, our DFT code's and VASP's mean charges of an element differed by 0.01 e in the median, and by about 0.3 e at most, in perchlorates, where our DFT code's match a calculation with all the electrons."}, "notes": ["Sites are numbered by element in the order of the structure's list, and are given only where an element's atoms differ by 0.05 e or more.", "A Bader charge is not an oxidation state: in a salt it's usually smaller, and in an alloy it also counts how the atoms share the space.", "Our own script averages the atoms' charges, and gives any maximum of the density on a bond between two like atoms of a non-metal or metalloid to those atoms.", "Electrons between the atoms, as in an electride, count as an atom's unless the density has a maximum there.", "The remaining notes are on the crystal's structure and ground state.", "r²SCAN puts the magnetic metals Cr, Fe and Co too low in energy beside many of their compounds, so one that has been made can seem unstable, most of all where that element is among its competing phases.", "r²SCAN can give a metal moments that are too large, or that the real one lacks, and can choose the wrong order."], "values": {"mean_charges_e": {"Y": 1.71, "Co": -0.26, "Ge": -0.9, "Si": -0.63, "C": -1.38}, "charges_of_unlike_sites_e": {"Co1": -0.31, "Co2": -0.21}, "mean_basin_volumes_Å3": {"Y": 14.7, "Co": 13.6, "Ge": 20.9, "Si": 19.2, "C": 13.0}}, "structure": {"cell": {"a": 10.654, "b": 3.904, "c": 6.812, "beta": 129.33}, "sites": [["Y", "2a", 0, 0, 0], ["Y", "2a", 0.121, 0, 0.5901], ["Co", "2a", 0.362, 0, 0.2011], ["Co", "2a", 0.7522, 0, 0.3733], ["Ge", "2a", 0.4033, 0, 0.5919], ["Si", "2a", 0.724, 0, 0.0076], ["C", "2a", 0.5586, 0, 0.2918]], "relaxed_in": "r²SCAN", "starting_structure": "a calculated one from the Open Quantum Materials Database"}, "ground_state": {"method": "r²SCAN", "program": "our DFT code", "energy_above_hull_meV_per_atom": 25, "magnetic_order": "antiferromagnetic"}, "run_times": {"this_property": ["Our DFT code, r²SCAN single point with Bader charges (14 atoms, 576 k-points, spin-polarised): 1.9 min on 16 vCPUs (AMD EPYC)."]}}